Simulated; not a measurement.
{"material": "Pm-3m Sc₃InN(100) on P4/mmm TiAlN₂(001) [rock salt (100)]", "family": "joints between two conductors", "design": {"substrate": "TiAlN2", "film": "Sc3InN", "fit": 1}, "method": "One abrupt interface between two stoichiometric slabs in vacuum, at 0 K, with the film strained to the substrate. Indices are on the axes of each space group's standard setting. Each crystal was relaxed beforehand in r²SCAN+rVV10 in VASP. The learned potential PET-MAD ranked its faces and endings, and with D3 chose the arrangement, and but for magnetic metals and some other magnets set the film's thinning and inner displacements and each slab's far face, which DFT holds as they are. r²SCAN+rVV10 in our DFT code (PAW, 480 eV, dipole correction) relaxed up to 6 Å on each side of the interface, and the same atoms of each slab alone, for up to three pairs of endings. The values are those of the pair with the highest work of separation less the cost of its two cuts, which is the potential's less what the bare slabs gain in DFT.", "check_against_measurements": {"summary": "The works were compared with published values for 30 pairs. The 6 pairs of solid elements, whose values rest on estimated surface energies, were 0.27 J/m² off (root mean square), but the 24 of a metal on a carbide, nitride or boride, mostly measured as liquid drops and then raised by 28% (the median by which the solid metals' calculated surface energies exceed their liquids' measured surface tensions), were 1.3 J/m² too high on average, and their differences hardly beat predicting none (1.15 against 1.26 J/m²). The work functions of 41 faces, nearly all of elements, were 0.31 eV off, and 0.11 eV too low on average. Works between other compounds, and the distance, are unchecked. About a fifth of the library was added after this comparison: most of its magnets, ordered alloys and semimetals, every crystal of over 24 atoms, and those with Pr, Nd or a noble gas.", "properties": {"work of separation": {"bar": "missed, with an error in a change of 1.18 J/m², against a bar of 0.45 and 1.44 for predicting no change", "least_change_taken_as_resolved": "1.45 J/m²"}, "contact potential": {"bar": "missed, with an error in a change of 0.41 eV, against a bar of 0.30 and 0.82 for predicting no change", "least_change_taken_as_resolved": "0.45 eV"}}}, "warnings": ["Under this face, TiAlN₂'s ordered cell has planes with unlike shares of Al and Ti, where a random alloy's are alike. So its bare levels and the values belong to this ordering and ending, and needn't be the alloy's.", "TiAlN₂ is a small ordered cell, which stands for a crystal whose mixed atoms are usually disordered.", "Nothing tests how far the two crystals would react in time, or whether this interface could be grown. Other faces, endings or oxygen contents can give very different values."], "substrate": {"formula": "TiAlN2", "space_group": "P4/mmm", "lattice_lengths_A": [2.923, 2.923, 4.207], "face": "(001)", "cells_in_the_ending": 1, "outer_planes_before_relaxing": "TiN, AlN at 2.1 Å", "on_the_relaxed_bare_face": "each element's outermost atom lies at a depth of 0.0 Å for N, 0.0 Å for Ti and 2.1 Å for Al", "bare_work_function_eV": 1.64}, "film": {"formula": "Sc3InN", "space_group": "Pm-3m", "lattice_lengths_A": [4.453, 4.453, 4.453], "face": "(100)", "cells_in_the_ending": 1, "outer_planes_before_relaxing": "ScIn, Sc₂N at 2.2 Å", "on_the_relaxed_bare_face": "each element's outermost atom lies at a depth of 0.0 Å for Sc, 0.1 Å for In and 2.3 Å for N", "note": "The lattice lengths are the unstrained crystal's, and the bare levels the strained film's.", "bare_work_function_eV": 3.62}, "fit": "4 cells of Sc₃InN(100) on 9 of TiAlN₂(001), with [001] along [100], in 76.9 Å² and 168 atoms; the film is strained by −1.5% and −1.5% in the plane and +1.2% along its normal", "values": {"work_of_separation_J_per_m2": 1.6, "shortest_distance_across_A": 2.51, "contact_potential_eV": 1.98}, "standard_errors": {}, "definitions": {"work_of_separation_J_per_m2": "The energy to part the interface into two relaxed slabs, with the film still strained.", "shortest_distance_across_A": "The shortest distance between an atom of the substrate and one of the film.", "contact_potential_eV": "The film's work function less the substrate's, on the bare faces that join."}, "search": ["the learned potential PET-MAD, with D3's dispersion, relaxed 32 placings of 4 pairs of endings, and has a work of separation of 1.69 J/m² for this one", "TiAlN₂ ends, before relaxing and in one cell of its face, in TiN, AlN at 2.1 Å", "Sc₃InN ends, before relaxing and in one cell of its face, in ScIn, Sc₂N at 2.2 Å", "TiAlN₂'s indices are on its ordered cell's axes, and its (001) is the (100) face of its parent rock salt"], "other_endings": ["in the same DFT with Sc₃InN ending in Sc₂N, ScIn at 2.2 Å, which ranks 0.07 J/m² behind: contact potential +1.71 eV and work of separation 1.55 J/m², with a bare work function of 3.35 eV for Sc₃InN and Sc–N nearest across (its joined cell's furthest atom, of N, moved 0.28 Å)", "in the same DFT with TiAlN₂ ending in AlN, TiN at 2.1 Å, which ranks 0.39 J/m² behind: contact potential +1.05 eV and work of separation 1.22 J/m², with a bare work function of 2.57 eV for TiAlN₂ and Sc–N nearest across (its joined cell's furthest atom, of In, moved 0.46 Å)"], "bonding": "shortest distance across 2.51 Å (Sc–N, the film's atom first); contacts within 1.17 times their covalent radii and 0.7 Å of both atoms' shortest: Sc–N 5.2 per nm² at 2.51 Å, In–Ti 11.7 per nm² at 2.78–3.31 Å, Sc–Ti 5.2 per nm² at 2.94 Å", "structure": {"cell_A": [[8.77, 0.0, 0.0], [0.0, 8.77, 0.0], [0.0, 0.0, 38.4]], "symbols": "Al N Ti N Al N Ti N Al N Ti N Al N Ti N Al N Ti N Al N Ti N Al N Ti N Al N Ti N Al N Ti N Al N Ti N Al N Ti N Al N Ti N Al N Ti N Al N Ti N Al N Ti N Al N Ti N Al N Ti N Al N Ti N Al N Ti N Al N Ti N Al N Ti N Al N Ti N Al N Ti N Al N Ti N Al N Ti N Al N Ti N Al N Ti N Sc Sc N Sc In Sc Sc N Sc In Sc Sc N Sc In Sc Sc N Sc In Sc Sc N Sc In Sc Sc N Sc In Sc Sc N Sc In Sc Sc N Sc In Sc Sc N Sc In Sc Sc N Sc In Sc Sc N Sc In Sc Sc N Sc In", "substrate_atoms": 108, "positions_from_the_learned_potential_A": [[8.77, 0.0, 7.07], [1.46, 1.46, 6.98], [1.46, 1.46, 9.14], [8.77, 8.77, 9.15], [0.0, 0.0, 11.23], [1.46, 1.46, 11.23], [1.46, 1.46, 13.31], [0.01, 0.01, 13.29], [0.03, 0.03, 15.47], [1.46, 1.46, 15.48], [1.46, 1.46, 17.77], [8.74, 8.73, 17.62], [8.77, 2.93, 7.07], [1.46, 4.39, 6.98], [1.46, 4.38, 9.14], [8.77, 2.92, 9.15], [0.0, 2.92, 11.23], [1.46, 4.39, 11.23], [1.46, 4.37, 13.32], [0.01, 2.92, 13.29], [0.03, 2.9, 15.47], [1.46, 4.34, 15.4], [1.47, 4.44, 17.57], [8.74, 2.96, 17.61], [8.77, 5.85, 7.07], [1.46, 7.31, 6.98], [1.46, 7.31, 9.14], [8.77, 5.85, 9.15], [0.0, 5.85, 11.23], [1.46, 7.31, 11.23], [1.46, 7.33, 13.31], [0.01, 5.85, 13.3], [0.03, 5.85, 15.36], [1.46, 7.36, 15.4], [1.46, 7.25, 17.56], [8.75, 5.85, 17.27], [2.92, 0.0, 7.07], [4.38, 1.46, 6.98], [4.38, 1.46, 9.14], [2.92, 8.77, 9.15], [2.92, 0.0, 11.23], [4.39, 1.46, 11.23], [4.37, 1.46, 13.32], [2.92, 0.01, 13.29], [2.9, 0.03, 15.47], [4.34, 1.46, 15.4], [4.44, 1.46, 17.56], [2.96, 8.73, 17.61], [2.92, 2.93, 7.07], [4.38, 4.39, 6.98], [4.38, 4.38, 9.14], [2.92, 2.92, 9.15], [2.92, 2.92, 11.23], [4.39, 4.39, 11.23], [4.37, 4.37, 13.31], [2.92, 2.92, 13.29], [2.9, 2.9, 15.47], [4.36, 4.36, 15.35], [4.42, 4.42, 17.37], [2.96, 2.96, 17.62], [2.92, 5.85, 7.07], [4.38, 7.31, 6.98], [4.38, 7.31, 9.14], [2.92, 5.85, 9.15], [2.92, 5.85, 11.23], [4.39, 7.31, 11.23], [4.37, 7.32, 13.31], [2.92, 5.85, 13.3], [2.9, 5.85, 15.36], [4.36, 7.33, 15.34], [4.42, 7.27, 17.37], [2.95, 5.85, 17.26], [5.85, 0.0, 7.07], [7.3, 1.46, 6.98], [7.31, 1.46, 9.14], [5.85, 8.77, 9.15], [5.85, 0.0, 11.23], [7.31, 1.46, 11.23], [7.33, 1.46, 13.32], [5.85, 0.01, 13.3], [5.85, 0.02, 15.36], [7.36, 1.46, 15.4], [7.25, 1.46, 17.56], [5.85, 8.75, 17.26], [5.85, 2.93, 7.07], [7.3, 4.39, 6.98], [7.31, 4.38, 9.14], [5.85, 2.92, 9.15], [5.85, 2.92, 11.23], [7.31, 4.39, 11.23], [7.32, 4.37, 13.31], [5.85, 2.91, 13.3], [5.85, 2.9, 15.36], [7.33, 4.36, 15.34], [7.28, 4.42, 17.37], [5.85, 2.94, 17.26], [5.85, 5.85, 7.07], [7.3, 7.31, 6.98], [7.31, 7.31, 9.14], [5.85, 5.85, 9.15], [5.85, 5.85, 11.23], [7.31, 7.31, 11.23], [7.32, 7.32, 13.31], [5.85, 5.85, 13.29], [5.85, 5.85, 15.31], [7.33, 7.33, 15.34], [7.28, 7.27, 17.37], [5.85, 5.85, 17.26], [8.04, 1.46, 31.42], [5.84, 8.04, 31.42], [8.04, 8.03, 31.28], [8.04, 8.04, 29.09], [5.85, 1.46, 29.11], [8.04, 1.46, 26.84], [5.84, 8.04, 26.85], [8.04, 8.04, 26.84], [8.01, 8.01, 24.6], [5.84, 1.46, 24.64], [7.98, 1.46, 22.46], [5.84, 8.0, 22.27], [8.03, 8.03, 22.37], [8.26, 8.26, 20.06], [5.84, 1.46, 20.24], [3.65, 1.46, 31.42], [1.46, 8.04, 31.42], [3.65, 8.03, 31.28], [3.65, 8.04, 29.09], [1.46, 1.46, 29.11], [3.65, 1.46, 26.84], [1.46, 8.04, 26.85], [3.65, 8.04, 26.84], [3.68, 8.01, 24.6], [1.46, 1.46, 24.64], [3.72, 1.46, 22.46], [1.46, 7.98, 22.46], [3.66, 8.03, 22.37], [3.43, 8.26, 20.06], [1.46, 1.46, 20.61], [8.04, 5.84, 31.42], [5.84, 3.65, 31.42], [8.04, 3.65, 31.28], [8.04, 3.66, 29.09], [5.85, 5.85, 29.11], [8.04, 5.85, 26.84], [5.84, 3.66, 26.85], [8.04, 3.65, 26.84], [8.01, 3.68, 24.6], [5.84, 5.85, 24.61], [8.0, 5.84, 22.28], [5.84, 3.69, 22.28], [8.03, 3.66, 22.37], [8.26, 3.44, 20.07], [5.84, 5.84, 20.02], [3.65, 5.84, 31.42], [1.46, 3.65, 31.42], [3.65, 3.65, 31.28], [3.65, 3.66, 29.09], [1.46, 5.85, 29.11], [3.65, 5.85, 26.84], [1.46, 3.66, 26.85], [3.65, 3.65, 26.84], [3.68, 3.68, 24.6], [1.46, 5.85, 24.64], [3.69, 5.84, 22.28], [1.46, 3.71, 22.46], [3.66, 3.66, 22.37], [3.43, 3.43, 20.06], [1.46, 5.84, 20.24]], "relaxed_positions_A": [[8.77, 0.0, 7.07], [1.46, 1.46, 6.98], [1.46, 1.46, 9.14], [8.77, 8.77, 9.15], [0.0, 0.0, 11.23], [1.46, 1.46, 11.23], [1.46, 1.46, 13.33], [-0.0, -0.0, 13.3], [0.02, 0.02, 15.53], [1.46, 1.46, 15.49], [1.46, 1.46, 17.83], [8.74, 8.74, 17.64], [8.77, 2.93, 7.07], [1.46, 4.39, 6.98], [1.46, 4.38, 9.14], [8.77, 2.92, 9.15], [0.0, 2.92, 11.23], [1.46, 4.39, 11.23], [1.46, 4.33, 13.32], [-0.0, 2.93, 13.29], [0.02, 2.9, 15.53], [1.46, 4.34, 15.43], [1.46, 4.43, 17.64], [8.74, 2.95, 17.64], [8.77, 5.85, 7.07], [1.46, 7.31, 6.98], [1.46, 7.31, 9.14], [8.77, 5.85, 9.15], [0.0, 5.85, 11.23], [1.46, 7.31, 11.23], [1.46, 7.36, 13.32], [0.03, 5.85, 13.32], [0.03, 5.85, 15.4], [1.46, 7.35, 15.43], [1.46, 7.26, 17.64], [8.75, 5.85, 17.35], [2.92, 0.0, 7.07], [4.38, 1.46, 6.98], [4.38, 1.46, 9.14], [2.92, 8.77, 9.15], [2.92, 0.0, 11.23], [4.39, 1.46, 11.23], [4.33, 1.46, 13.32], [2.93, -0.0, 13.3], [2.9, 0.02, 15.53], [4.34, 1.46, 15.43], [4.43, 1.46, 17.64], [2.95, 8.74, 17.64], [2.92, 2.93, 7.07], [4.38, 4.39, 6.98], [4.38, 4.38, 9.14], [2.92, 2.92, 9.15], [2.92, 2.92, 11.23], [4.39, 4.39, 11.23], [4.4, 4.4, 13.33], [2.93, 2.93, 13.3], [2.9, 2.9, 15.53], [4.36, 4.36, 15.38], [4.42, 4.42, 17.46], [2.95, 2.95, 17.64], [2.92, 5.85, 7.07], [4.38, 7.31, 6.98], [4.38, 7.31, 9.14], [2.92, 5.85, 9.15], [2.92, 5.85, 11.23], [4.39, 7.31, 11.23], [4.39, 7.3, 13.33], [2.89, 5.85, 13.32], [2.9, 5.85, 15.4], [4.36, 7.33, 15.38], [4.42, 7.27, 17.46], [2.94, 5.85, 17.35], [5.85, 0.0, 7.07], [7.3, 1.46, 6.98], [7.31, 1.46, 9.14], [5.85, 8.77, 9.15], [5.85, 0.0, 11.23], [7.31, 1.46, 11.23], [7.37, 1.46, 13.32], [5.85, 0.03, 13.32], [5.85, 0.03, 15.4], [7.36, 1.46, 15.43], [7.26, 1.46, 17.64], [5.85, 8.75, 17.35], [5.85, 2.93, 7.07], [7.3, 4.39, 6.98], [7.31, 4.38, 9.14], [5.85, 2.92, 9.15], [5.85, 2.92, 11.23], [7.31, 4.39, 11.23], [7.3, 4.39, 13.33], [5.85, 2.89, 13.32], [5.85, 2.9, 15.4], [7.33, 4.36, 15.38], [7.27, 4.42, 17.46], [5.85, 2.94, 17.35], [5.85, 5.85, 7.07], [7.3, 7.31, 6.98], [7.31, 7.31, 9.14], [5.85, 5.85, 9.15], [5.85, 5.85, 11.23], [7.31, 7.31, 11.23], [7.3, 7.3, 13.32], [5.85, 5.85, 13.32], [5.85, 5.85, 15.36], [7.33, 7.33, 15.38], [7.27, 7.27, 17.46], [5.85, 5.85, 17.31], [8.04, 1.46, 31.46], [5.85, 8.03, 31.46], [8.04, 8.03, 31.33], [8.04, 8.04, 29.13], [5.85, 1.46, 29.16], [8.04, 1.46, 26.89], [5.85, 8.04, 26.89], [8.04, 8.04, 26.89], [8.02, 8.02, 24.64], [5.85, 1.46, 24.67], [7.99, 1.46, 22.46], [5.85, 8.01, 22.31], [8.02, 8.02, 22.41], [8.25, 8.25, 20.05], [5.85, 1.46, 20.29], [3.65, 1.46, 31.46], [1.46, 8.03, 31.46], [3.65, 8.03, 31.33], [3.66, 8.04, 29.13], [1.46, 1.46, 29.16], [3.66, 1.46, 26.89], [1.46, 8.04, 26.89], [3.65, 8.04, 26.89], [3.68, 8.02, 24.64], [1.46, 1.46, 24.67], [3.71, 1.46, 22.46], [1.46, 7.99, 22.46], [3.67, 8.02, 22.41], [3.44, 8.25, 20.05], [1.46, 1.46, 20.61], [8.04, 5.84, 31.46], [5.85, 3.65, 31.46], [8.04, 3.65, 31.33], [8.04, 3.65, 29.13], [5.85, 5.84, 29.16], [8.04, 5.85, 26.89], [5.85, 3.65, 26.89], [8.04, 3.65, 26.89], [8.02, 3.68, 24.64], [5.85, 5.85, 24.64], [8.01, 5.85, 22.31], [5.85, 3.68, 22.31], [8.02, 3.67, 22.41], [8.25, 3.44, 20.05], [5.85, 5.85, 20.08], [3.65, 5.84, 31.46], [1.46, 3.65, 31.46], [3.65, 3.65, 31.33], [3.66, 3.65, 29.13], [1.46, 5.84, 29.16], [3.66, 5.85, 26.89], [1.46, 3.65, 26.89], [3.65, 3.65, 26.89], [3.68, 3.68, 24.64], [1.46, 5.85, 24.67], [3.68, 5.85, 22.31], [1.46, 3.71, 22.46], [3.67, 3.67, 22.41], [3.44, 3.44, 20.05], [1.46, 5.85, 20.29]], "largest_force_eV_per_A": 0.077}, "run_times": ["structure search with the learned potential PET-MAD and D3 (168 atoms): 242 s on 16 vCPUs (Intel Xeon).", "r²SCAN+rVV10 relaxation of a slab in our DFT code, 7 runs (60 to 168 atoms): 33 to 450 s each on 16 vCPUs (AMD EPYC, Intel Xeon).", "r²SCAN+rVV10 single point of a slab in our DFT code, 7 runs (60 to 168 atoms): 24 to 373 s each on 16 vCPUs (AMD EPYC, Intel Xeon)."]}